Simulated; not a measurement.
{"material": "amorphous Co₆₅B₃₅", "nominal_atomic_percent": {"B": 35.0, "Co": 65.0}, "how_its_cells_were_made": "The learned potential PET-OMat-S 1.0 cooled 4 melts of about 100 atoms (starting temperature 2400 to 2600 K) at 66 to 71 K/ps, with its pressure corrected to DFT's, to 45% of their starting temperature, and then to 300 K in a few ps. VASP, in r²SCAN at one k-point, with collinear spin from a ferromagnetic start, then relaxed each glass's atoms and volume at 0 K. So fast a quench leaves more disorder than a real glass has, and the composition may really crystallise or unmix.", "cell": "Number 4 of 4. One cell's values scatter about the glass's.", "atoms_in_the_cell": {"B": 35, "Co": 65}, "structure": {"method": "A learned potential's quench, relaxed in r²SCAN by VASP.", "cubic_cell_side_angstrom": 9.585, "positions_angstrom": {"B": [[5.11, 8.19, 6.36], [3.45, 7.39, 5.89], [6.45, 6.63, 8.49], [6.65, 1.69, 0.74], [9.01, 6.75, 6.89], [3.65, 5.69, 0.51], [6.49, 3.97, 3.03], [9.4, 6.77, 9.43], [7.0, 1.15, 4.0], [6.88, 9.04, 6.74], [0.28, 2.22, 4.3], [3.07, 7.16, 8.82], [2.27, 3.98, 7.28], [0.66, 5.25, 1.66], [4.45, 0.39, 8.67], [8.84, 3.69, 9.06], [1.45, 9.11, 6.55], [2.92, 3.31, 3.05], [3.33, 8.09, 1.9], [8.73, 1.23, 7.74], [2.42, 5.82, 7.67], [4.99, 4.99, 5.78], [2.01, 3.1, 0.09], [2.53, 4.95, 3.76], [6.93, 6.95, 4.19], [9.46, 6.91, 1.64], [6.18, 2.48, 7.03], [8.8, 5.07, 0.63], [1.11, 5.23, 4.85], [7.25, 9.19, 0.22], [0.34, 8.13, 4.18], [6.53, 8.2, 1.51], [8.0, 5.1, 6.39], [5.35, 0.52, 3.65], [9.41, 0.88, 1.96]], "Co": [[4.49, 6.41, 7.53], [1.36, 1.17, 0.62], [8.83, 3.71, 5.14], [5.69, 5.09, 9.41], [3.78, 1.97, 4.41], [2.63, 1.25, 6.39], [3.01, 5.36, 5.77], [0.22, 3.29, 1.15], [3.5, 2.18, 1.26], [2.43, 4.43, 1.47], [8.14, 5.46, 8.33], [0.27, 1.41, 6.12], [5.33, 2.59, 8.96], [0.77, 2.71, 8.11], [3.5, 0.34, 2.66], [1.06, 4.99, 9.08], [3.73, 6.17, 2.53], [5.04, 0.87, 6.78], [1.11, 7.36, 8.08], [7.54, 1.18, 5.97], [1.89, 6.89, 0.9], [5.18, 8.2, 2.88], [7.4, 0.35, 2.15], [6.57, 8.89, 4.78], [7.22, 3.68, 0.94], [8.18, 2.6, 3.0], [1.41, 7.24, 5.7], [8.14, 8.1, 8.25], [1.55, 1.72, 2.9], [2.85, 7.73, 3.9], [1.7, 0.06, 4.6], [6.14, 4.48, 7.21], [5.0, 6.77, 4.81], [1.26, 8.83, 2.36], [8.98, 8.64, 6.03], [8.84, 6.32, 4.92], [6.9, 6.93, 6.48], [8.1, 3.14, 7.3], [0.58, 5.07, 6.76], [8.23, 7.78, 2.97], [4.77, 4.08, 1.61], [5.7, 8.45, 8.24], [0.84, 3.96, 3.33], [3.04, 1.74, 8.52], [4.14, 3.21, 6.53], [7.54, 6.75, 0.71], [1.01, 6.46, 3.24], [4.1, 9.25, 5.0], [6.09, 5.97, 2.5], [3.54, 4.2, 8.79], [8.37, 5.16, 2.69], [6.1, 2.79, 4.96], [9.24, 8.74, 0.66], [4.49, 4.31, 3.94], [0.74, 0.17, 8.22], [9.01, 0.44, 3.93], [5.3, 0.21, 0.83], [6.77, 5.05, 4.74], [2.91, 9.08, 0.22], [3.27, 8.67, 7.42], [1.77, 3.21, 5.44], [5.72, 2.13, 2.54], [8.56, 1.55, 0.19], [4.87, 7.26, 0.57], [6.86, 0.9, 8.31]]}}, "density": {"method": "The volume that VASP's r²SCAN gave after the learned potential's quench.", "known_error": "Against 31 measured amorphous metals it was 3% high on average, and its root-mean-square error in a change was 9%.", "g_per_cm3": 7.94}}